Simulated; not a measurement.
{"formula": "CePt2", "space_group": "Fd-3m", "property": "relaxed structure and ground state", "method": {"name": "PBE", "program": "dft", "in_general": "The crystal is relaxed with density functional theory in a plane-wave PAW code, using PBE, a GGA functional, with spin. DFT starts from a learned potential's guess (PET-MAD or PET-OMat) where that lies near the starting structure, and from the starting structure too where the guess goes far. A few collinear magnetic orders are tried wherever a moment survives, and the relaxation keeps the starting symmetry unless such an order lowers it. All this is at 0 K, for perfectly ordered crystals, without zero-point energy, spin–orbit coupling, a Hubbard U or long-range dispersion forces."}, "notes": ["Ce's 4f electrons are in the valence. Functionals often place such levels poorly, and we haven't tested PBE on them."], "values": {"volume_Å3_per_atom": 19.55, "density_g_per_cm3": 15.02, "formation_energy_eV_per_atom": -1.004, "band_gap_eV": 0.0, "magnetic_order": "ferromagnetic", "net_spin_moment_μB_per_formula_unit": 0.8, "largest_atomic_spin_moment_μB": 0.78}, "structure": {"origin_choice": 2, "cell": {"a": 7.77}, "sites": [["Ce", "8a", 0.125, 0.125, 0.125], ["Pt", "16d", 0.5, 0.5, 0.5]], "relaxed_in": "PBE", "starting_structure": "a calculated one from the Materials Project", "before_relaxation": {"space_group": "Fd-3m", "origin_choice": 2, "cell": {"a": 7.762}, "sites": [["Ce", "8a", 0.125, 0.125, 0.125], ["Pt", "16d", 0.5, 0.5, 0.5]]}}, "notes_on_the_results": {"notes": ["Relaxed CePt₂: space group Fd-3m, 6 atoms in the primitive cell, 19.55 Å³ per atom, 15.02 g/cm³", "Neighbours: Ce has 12 Pt at 3.22 Å and 4 Ce at 3.36 Å. Pt has 6 Pt at 2.75 Å and 6 Ce at 3.22 Å [icosahedron].", "Formation energy: −1.004 eV per atom, from fcc Ce (space group Fm-3m) and fcc Pt (space group Fm-3m).", "Magnetism: ferromagnetic, with a net moment of 0.80 μB per formula unit (μ₀M = 0.159 T). The moments within atomic spheres, whose radii are about 0.4 of each atom's shortest bond and so grow with it, are Ce 0.78, Pt −0.04 μB.", "This is the lowest state found from seven collinear starts. On the structure relaxed from parallel spins, rougher runs with fewer k-points give the states these energies in meV per Ce, by the share of Ce–Ce pairs that are opposed: parallel, 0; 1/4 at 3.36 Å and 7/12 at 6.44 Å, +9.8; 1/4 at 3.36 Å and 3/4 at 6.44 Å, +10.6; half at 3.36 Å and half at 6.44 Å (0.6 μB on Ce), +18.6. With each relaxed and with the full k-points, the best other state of short period lies 10.9 meV per Ce higher. An order that turns over less often, as with two layers up and two down, or unevenly, as with one spin in four, lies closer to parallel spins, at +10.0 meV per Ce with the full k-points, but isn't counted as the best other state. The list leaves out further states, from +22 up.", "Band gap (PBE): none, so it is a metal. The density of states at the Fermi level, averaged over about 0.1 eV, is 2.13 per eV per atom. Its spin polarisation is 79%, in favour of the majority spin."]}, "run_times": {"this_calculation": ["PBE single point, 25 runs: from 2 s (6 atoms, 432 k-points, light settings) to 2.1 min (12 atoms, 216 k-points, spin-polarised, light settings) on 4 vCPUs, summing to 16 min.", "PBE single point, 16 runs (spin-polarised): from 16 s (6 atoms, 9×9×9 k-mesh) to 12 min (24 atoms, 108 k-points, light settings) on 16 vCPUs, summing to 52 min.", "PBE single point (24 atoms, 256 k-points, spin-polarised): 26 min on 32 vCPUs (AMD EPYC).", "PBE relaxation, 4 runs (6 atoms, 7×7×7 k-mesh, spin-polarised): from 21 s (2 steps) to 45 s (5 steps) on 4 vCPUs (AMD EPYC), summing to 2.1 min.", "PBE relaxation, 9 runs (spin-polarised): from 31 s (12 atoms, 196 k-points, 2 steps) to 26 min (24 atoms, 256 k-points, 4 steps) on 16 vCPUs, summing to 73 min.", "PBE single point with band energies (6 atoms, 1,024 k-points, bands at 72 k-points, spin-polarised): 37 s on 4 vCPUs (AMD EPYC).", "PBE single point with band energies (6 atoms, 1,024 k-points, bands at 72 k-points, spin-polarised): 36 s on 16 vCPUs (AMD EPYC).", "Together these used 48 vCPU-hours."]}}